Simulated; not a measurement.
{"formula": "UPdGe", "space_group": "Pnma", "property": "magnetic ground state among collinear orders", "method": {"name": "r²SCAN", "program": "dft", "known_error": "On compounds of Ce, Yb and the actinides in our tests, it told rightly whether a magnet has a net moment or is an antiferromagnet in 29 of 41, and gave moments to 30 of 43 that have no magnetic order."}, "notes": ["The moments are spins alone, and a site's is that within a sphere whose radius is about 0.4 of its atom's shortest bond.", "The values with spin–orbit coupling rest on a further run, with no atom moved and the spins started along c. All the others leave it out.", "A partly filled 5f shell has several states in r²SCAN, and a calculation can end in one that is up to 0.1 eV per atom above the lowest, with another gap and another ranking of the magnetic orders. In our tests, r²SCAN's volumes for metals with moments on uranium ran from 4% too small to 7% too large.", "The moments on uranium are the spins alone, without the orbital moment, which opposes the spin and is usually as large or larger. The real moments on uranium, and their order, may be quite different, and in many such metals they vanish.", "The fillings of the 5f orbitals in these states weren't compared, so some of the difference between them may not be a coupling of the spins.", "DFT can miss strong correlation in the 5f bands of uranium, so the real states at the Fermi level may be quite different.", "r²SCAN can give a metal moments that are too large, or that the real one lacks, and can choose the wrong order."], "caution": "Some of these results are doubtful; see the notes after them.", "values": {"magnetic_order": "antiferromagnetic", "kind_of_order_is_decided_in_this_method": true, "net_moment_μB_per_formula_unit": 0.0, "site_moments_μB": {"U": [2.38, -2.38]}, "with_spin_orbit": {"sizes_of_spin_moments_μB": {"U": 2.2}}, "without_it_on_the_same_k_points": {"sizes_of_spin_moments_μB": {"U": 2.38}}, "list_of_orders": [{"order": "the ground state's order (spins opposed in none of the U–U pairs at 3.59 Å, all at 3.98 Å and none at 4.50 Å)", "energy_meV_per_magnetic_atom": -53}, {"order": "spins opposed in none of the U–U pairs at 3.59 Å, half at 3.98 Å and all at 4.50 Å", "energy_meV_per_magnetic_atom": -51}, {"order": "spins opposed in half of the U–U pairs at 3.59 Å, half at 3.98 Å and all at 4.50 Å", "energy_meV_per_magnetic_atom": -13.1}, {"order": "parallel spins", "energy_meV_per_magnetic_atom": 0}, {"order": "spins opposed in all of the U–U pairs at 3.59 Å, half at 3.98 Å and all at 4.50 Å", "energy_meV_per_magnetic_atom": 26}]}, "structure": {"cell": {"a": 7.169, "b": 4.5, "c": 7.495}, "sites": [["U", "4c", 0.0065, 0.25, 0.2184], ["Pd", "4c", 0.2931, 0.25, 0.9224], ["Ge", "4c", 0.2094, 0.25, 0.5881]], "relaxed_in": "r²SCAN", "starting_structure": "a calculated one from the Materials Project"}, "measured": ["The measured magnetic order is ferromagnetic, below 28 K (quoted by Gofryk et al., Acta Physica Polonica A, 2009).", "A real order can be non-collinear, or repeat over a longer distance than any of the few arrangements that are calculated."], "ground_state": {"method": "r²SCAN", "program": "dft", "energy_above_hull_meV_per_atom": 0}, "notes_on_the_results": {"notes": ["By their coarse meshes of k-points, the list's energies can be several meV off.", "Spins are parallel out to 3.62 Å, and opposed in all of the U–U pairs at 3.97 Å and in none at 4.50 Å. The spins form alternating (001) layers, 3.7 Å apart.", "This is the lowest state found from 11 collinear starts. The list's distances and energies, per U, are from rougher runs with fewer k-points, on the structure relaxed from parallel spins. With the two compared states relaxed and with the full k-points, this state lies 56 meV per U below parallel spins. The list leaves out further states, from +19.8 up."]}}